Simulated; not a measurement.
{"formula": "CuCl", "space_group": "F-43m", "property": "a calculation that gave no result", "of": "relaxed structure and ground state", "method": {"name": "AM05", "program": "VASP 6.6.1", "in_general": "The crystal is relaxed with density functional theory in VASP, a plane-wave PAW code, using AM05, a GGA functional, with spin. DFT starts from a learned potential's guess (PET-MAD or PET-OMat) where that lies near the starting structure, and from the starting structure too where the guess goes far. A few collinear magnetic orders are tried wherever a moment survives, and the relaxation keeps the starting symmetry unless such an order lowers it. All this is at 0 K, for perfectly ordered crystals, without zero-point energy, spin–orbit coupling, a Hubbard U or long-range dispersion forces. VASP gives the energies, forces and stresses, and our own optimiser moves the atoms and the cell, with the stress corrected for the finite cutoff."}, "notes": ["Its times may leave out other runs that it had begun."], "structure": {"relaxed_in": null, "starting_structure": "a measured one from the Crystallography Open Database", "before_relaxation": {"space_group": "F-43m", "cell": {"a": 5.42}, "sites": [["Cu", "4a", 0, 0, 0], ["Cl", "4c", 0.25, 0.25, 0.25]]}}, "notes_on_the_results": {"notes": ["Elemental Cl couldn't be calculated in AM05, for the formation energy, and our set-up then gave none of the crystal's values."]}, "run_times": {"this_calculation": ["VASP, AM05 single point (2 atoms, 5×5×5 k-mesh, spin-polarised, light settings): 7 s on 16 vCPUs (AMD EPYC).", "The learned potential PET-OMat, finite-difference Hessian to precondition DFT's relaxation (2 atoms): 9 s on 4 vCPUs (AMD EPYC).", "VASP, AM05 relaxation (2 atoms, 6×6×6 k-mesh, 3 steps): 15 s on 16 vCPUs (AMD EPYC).", "Together these used 6.5 vCPU-minutes."]}}